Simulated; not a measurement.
{"formula": "Ca4YZn5", "space_group": "P4/mmm", "property": "Bader charges", "method": {"name": "r²SCAN, with Bader's analysis of the density", "program": "our DFT code", "known_error": "In our tests on over 100 crystals, our DFT code's and VASP's mean charges of an element differed by 0.01 e in the median, and by about 0.3 e at most, in perchlorates, where our DFT code's match a calculation with all the electrons."}, "notes": ["Sites are numbered by element in the order of the structure's list, and are given only where an element's atoms differ by 0.05 e or more.", "A Bader charge is not an oxidation state: in a salt it's usually smaller, and in an alloy it also counts how the atoms share the space.", "Our own script averages the atoms' charges, and gives any maximum of the density on a bond between two like atoms of a non-metal or metalloid to those atoms.", "Electrons between the atoms, as in an electride, count as an atom's unless the density has a maximum there."], "values": {"mean_charges_e": {"Ca": 1.29, "Y": 1.48, "Zn": -1.33}, "charges_of_unlike_sites_e": {"Zn1": -1.29, "Zn2": -1.38, "Zn3": -1.29}, "mean_basin_volumes_Å3": {"Ca": 15.4, "Y": 17.9, "Zn": 32.1}}, "structure": {"cell": {"a": 3.633, "c": 18.201}, "sites": [["Ca", "2g", 0, 0, 0.1968], ["Ca", "2g", 0, 0, 0.399], ["Y", "1a", 0, 0, 0], ["Zn", "1d", 0.5, 0.5, 0.5], ["Zn", "2h", 0.5, 0.5, 0.0917], ["Zn", "2h", 0.5, 0.5, 0.2992]], "relaxed_in": "r²SCAN", "starting_structure": "a calculated one from the Alexandria database"}, "ground_state": {"method": "r²SCAN", "program": "our DFT code", "energy_above_hull_meV_per_atom": 25, "magnetic_order": "none"}, "run_times": {"this_property": ["Our DFT code, r²SCAN single point with Bader charges (10 atoms, 392 k-points): 23 s on 4 vCPUs (AMD EPYC)."]}}